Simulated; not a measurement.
{"formula": "Sr3MgSi2O8", "space_group": "C2/c", "property": "spin–orbit splittings at the band edges", "method": {"name": "r²SCAN with spin–orbit coupling", "program": "dft", "known_error": "In our tests on 11 semiconductors with no atom heavier than tellurium, r²SCAN's split-off energies were typically 5% under the measured ones (in Carrier and Wei, arXiv:cond-mat/0403409), while its gaps are usually too narrow, and its spin splittings have had only one test against measurement (Sakano et al., arXiv:1205.3005)."}, "notes": ["The bands, and so the gap, were made self-consistent with spin–orbit coupling, with no atom moved.", "The crystal has an inversion, which with time reversal keeps every level twofold, so no band's spins are split.", "The remaining notes are on the crystal's structure and ground state.", "The gap in r²SCAN is typically 20 to 30% too narrow, by our tests."], "values": {"r²SCAN_gap_without_the_coupling_eV": 5.62, "r²SCAN_gap_with_the_coupling_eV": 5.62, "valence_top_at": "Γ", "conduction_bottom_at": "Γ", "valence_spin_splitting_meV": 0, "valence_spin_splitting_coefficient_α_eV_Å": 0, "conduction_spin_splitting_meV": 0, "conduction_spin_splitting_coefficient_α_eV_Å": 0}, "measured": ["Measured on Sr3MgSi2O8 (monoclinic P21/a, P21/c): band gap 5.96 eV (powder, diffuse reflectance spectroscopy)."], "structure": {"cell": {"a": 9.446, "b": 5.458, "c": 13.887, "beta": 90.84}, "sites": [["Sr", "4e", 0, 0.0552, 0.25], ["Sr", "8f", 0.1728, 0.4836, 0.5875], ["Mg", "4a", 0, 0, 0], ["Si", "8f", 0.1603, 0.4885, 0.8652], ["O", "8f", 0.0766, 0.2919, 0.4231], ["O", "8f", 0.0758, 0.233, 0.8867], ["O", "8f", 0.1712, 0.4278, 0.2549], ["O", "8f", 0.1837, 0.0308, 0.0817]], "relaxed_in": "r²SCAN", "starting_structure": "a calculated one from the Materials Project"}, "ground_state": {"method": "r²SCAN", "program": "dft", "energy_above_hull_meV_per_atom": 0, "magnetic_order": "none"}, "notes_on_the_results": {"notes": ["Without the coupling, neither edge is a threefold level that lies clear of the other bands, so no split-off energy is given."]}, "run_times": {"this_property": ["r²SCAN+SOC single point with band energies (28 atoms, 32 k-points, with a search for the band edges over many further k-points): 29 s on 16 vCPUs (AMD EPYC)."]}}